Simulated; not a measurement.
{"formula": "Ba2ZnIrO6", "space_group": "Fm-3m", "property": "relaxed structure and formation energy", "method": {"name": "r²SCAN", "program": "dft", "known_error": "On oxides and halides in our tests, it missed measured formation enthalpies by 0.07 eV per atom and volumes by 1% on average. Its competing phases and elements may have used one too. Put on one zero, their energies agreed within 0.13 meV per atom in nine of ten, but about one magnetic run in fifty ended in another state."}, "notes": ["A learned potential took the relaxation's first steps, and DFT finished it. No distortion of lower symmetry was looked for, except any that an order of spins or orbitals brings, so the crystal may be unstable against one.", "The values with spin–orbit coupling rest on a further run, with no atom moved and the spins started along c. All the others leave it out.", "The hull is built from a list of measured and predicted phases of these elements, in the same method. Most of those were relaxed by a learned potential and then loosely by DFT, which in a few left the potential's cell as it was.", "In our tests the cohesive energies of 22 transition metals missed by 0.4 eV per atom on average, and a compound carries its elements' errors in proportion.", "The formation energy is relative to bcc Ba, hcp Zn, fcc Ir and O₂ molecules.", "Our list of phases has no other structure of this formula, so none was compared.", "Its gap is called direct or indirect in the zone of the magnetic cell, which is twice as large as the crystal's primitive cell and folds its bands.", "The magnetic orders were compared without spin–orbit coupling, which is strong on Ir, and can change which is lowest.", "r²SCAN can choose the wrong magnetic order, or give one to a crystal that really has none."], "caution": "Some of these results are doubtful; see the notes after them.", "values": {"formation_energy_eV_per_atom": -2.004, "energy_above_hull_meV_per_atom": 0, "cohesive_energy_eV_per_atom": 4.98, "band_gap_eV": 0.65, "gap_is_direct": false, "least_direct_gap_eV": 0.78, "density_g_per_cm3": 7.86, "volume_Å3_per_atom": 13.27, "magnetic_order": "antiferromagnetic", "kind_of_order_is_decided_in_this_method": true, "net_moment_μB_per_formula_unit": 0.0, "formation_energy_with_spin_orbit_eV_per_atom": -2.011, "band_gap_with_spin_orbit_eV": 0.64, "dimensions_of_bonding": 3, "is_polar": false, "nearest_neighbours_Å": {"Ir–O": 1.94, "Zn–O": 2.11, "Ba–O": 2.86}, "neighbours": {"Ba": "12 O at 2.86 Å [BaO₁₂ cuboctahedron]", "Zn": "6 O at 2.11 Å [ZnO₆ octahedron]", "Ir": "6 O at 1.94 Å [IrO₆ octahedron]", "O": "1 Ir at 1.94 Å, 1 Zn at 2.11 Å (Ir–O–Zn 180°) and 4 Ba at 2.86 Å"}, "shortest_distances_of_other_pairs_Å": {"Ba–Zn": 3.51, "Ba–Ir": 3.51}, "lowest_mixture_of_other_formulas": [{"formula": "Ba2IrO5", "space_group": "Pnma", "share_of_atoms": 0.8, "formation_energy_eV_per_atom": -2.066, "structure_is_from": "Alexandria"}, {"formula": "ZnO", "space_group": "P6_3mc", "share_of_atoms": 0.2, "formation_energy_eV_per_atom": -1.636, "structure_is_from": "the Materials Project"}], "energy_above_that_mixture_meV_per_atom": -23}, "structure": {"cell": {"a": 8.096}, "sites": [["Ba", "8c", 0.25, 0.25, 0.25], ["Zn", "4a", 0, 0, 0], ["Ir", "4b", 0.5, 0.5, 0.5], ["O", "24e", 0.2602, 0, 0]], "relaxed_in": "r²SCAN", "before_relaxation": {"source": "a calculated one from the Alexandria database", "space_group": "Fm-3m", "cell": {"a": 8.207}, "sites": [["Ba", "8c", 0.25, 0.25, 0.25], ["Zn", "4a", 0, 0, 0], ["Ir", "4b", 0.5, 0.5, 0.5], ["O", "24e", 0.2601, 0, 0]]}}, "notes_on_the_results": {"notes": ["Through its 12 O, Ba shares faces with 6 Ba, 4 Zn and 4 Ir, and corners with 12 Ba. Through its 6 O, Zn shares faces with 8 Ba, and corners with 6 Ir. Through its 6 O, Ir shares faces with 8 Ba, and corners with 6 Zn.", "The relaxed crystal is itself among the listed phases, one from Alexandria.", "Without a U, the gap in r²SCAN of a compound with moments on an open d shell can be several times too narrow."]}, "run_times": {"relaxation_and_ground_state": ["The learned potential PET-MAD, first guess at the structure, which DFT may not use (10 atoms): 12 s on 4 vCPUs (AMD EPYC).", "r²SCAN single point, 10 runs: from 6 s (10 atoms, 5×5×5 k-mesh, light settings) to 15 s (20 atoms, 54 k-points, spin-polarised, light settings) on 4 vCPUs (AMD EPYC), summing to 1.7 min.", "r²SCAN single point (20 atoms, 150 k-points, spin-polarised): 9 s on 16 vCPUs (AMD EPYC).", "r²SCAN relaxation (10 atoms, 5×5×5 k-mesh, spin-polarised, 5 steps): 13 s on 4 vCPUs (AMD EPYC).", "r²SCAN single point with band energies, 4 runs (20 atoms, spin-polarised): from 10 s (150 k-points, bands at 19 k-points) to 26 s (150 k-points, bands at 80 k-points) on 16 vCPUs (AMD EPYC), summing to 58 s.", "r²SCAN+SOC single point with band energies (20 atoms, 75 k-points, bands at 12 k-points): 68 s on 16 vCPUs (AMD EPYC).", "Together these used 44 vCPU-minutes."]}}